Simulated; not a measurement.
{"property": "core-level binding energies and their shifts (XPS)", "surface": "bare Ir(111)", "species": "WOCl4 (tetrachlorooxotungsten), after a reaction on the surface. It is split into Cl3OW (bonded to the surface's Ir) and Cl (bonded to the surface's Ir). Within the adsorbate 1 W–Cl bond opened.", "structure_from": "r²SCAN+rVV10 in our DFT code relaxed it, after a search with a learned potential. That search was for the whole adsorbate and met this product on the way, so other products may lie lower, and the barrier to it wasn't calculated. In that functional it lies at -3.27 eV from the clean slab and the free adsorbate.", "series": ["Core levels of the products of the adsorption of compounds of W on bare Ir(111), changing the ligands", "Core levels of the products of the adsorption of WOCl4 on the close-packed faces of bare metals, changing the metal"], "slab": "The slab was cut from the bulk crystal, with 4 atomic layers. The lowest 2 are held at the bulk's places. Here its cell has 64 Ir, W, O and 4 Cl in all, on 1.02 nm², which makes 0.98 of the added species per nm².", "definition": "A binding energy is the energy that takes one electron out of that atom's core shell, with the other electrons relaxed and the nuclei held, as in the main line of an X-ray photoelectron spectrum (XPS). It counts from the Fermi level. For a shift from a gas, the clean face's work function is added. A shift is this line less the other, so that a positive one is a higher binding energy. Its initial-state part is the change in the depth of the shell's Kohn–Sham level without a hole, and its final-state part is the rest, which is negative where the hole is better screened. Satellites, multiplets and vibrations are left out.", "method": "Plane-wave PAW DFT in VASP 6.6.1, in r²SCAN, RPBE and PBEsol, all on that one structure, with a cutoff of 450 eV, real-space projectors, Gaussian smearing of 0.15 eV, a shifted 3×3 mesh, and the Coulomb kernel cut off across the vacuum. The PAW files are Ir, W_sv_GW, O and Cl_GW. Each energy is the difference of two self-consistent total energies, with and without the hole (ΔSCF). The hole is spherical and has no spin, and the rest of the core is frozen. The runs have no spin. The electron goes to the Fermi level. Our own classical correction, for a charge and its mirror image with the calculated dipole, takes out the repulsion of the hole's periodic images. Charges are Bader's, from critic2, and count the hole's own. They're only a rough guide to a shift, since a hole makes its atom's basin swell, and the border between two atoms of one element moves easily. So a species' gain of Bader electrons overstates what the hole draws from the slab, most of all where its atom is bonded to the surface. A bond here is a distance within about 0.4 Å of the sum of two covalent radii.", "scale": "The calculation gives only differences, so each functional is made to match one measured line of each element, which no shift depends on: W 4f7/2 at 31.4 eV from the Fermi level in tungsten (as given by the X-Ray Data Booklet); Cl 2p3/2 at 207.39 eV in HCl gas (as given by Beach, 1985); O 1s at 539.9 eV in H2O gas (as given by Ozaki et al., 2016); Ir 4f7/2 at 60.8 eV from the Fermi level in iridium (as given by the X-Ray Data Booklet).", "known_errors": "Our lab check was on faces of metals, clean and with atoms or small molecules. r²SCAN missed 19 measured shifts of the substrate's own top atoms by 0.07 eV on average, or 20% of their mean size (RPBE by 0.06 eV and PBEsol by 0.06 eV), and by 0.1 at most, and had the right sign in 15 of the 15 of 0.2 eV or more. It missed 34 binding energies by 0.20 eV on average, or 0.05% (RPBE by 0.26 eV and PBEsol by 0.27 eV), and by 0.7 at most. In a change of those from one species or surface to another it missed by 0.29 eV, or 23% of the changes' mean size. That met our own marks. It had no case like this one, with such a species on this sort of substrate, so these values' errors may be larger. A transition metal's own line in a compound is less sure: r²SCAN missed 6 measured shifts of Ti, Cr, Fe and Co between gases by 0.45 eV on average, or 18% (HSE06 by 0.30 eV). The scale of W is set in a metallic crystal, and carries over to other materials less well. On such scales r²SCAN's binding energies of gases were off from measurements by -0.1 to +0.1 eV for Sn, -1.2 to -0.3 eV for Ti, -1.1 to -0.3 eV for Cr, +0.3 to +0.4 eV for Fe and +0.2 to +0.9 eV for Co (at most 0.3%), and no other element was tested. A distance between such a line and another element's has that error too, and shifts between like compounds should be surer. On the molecules by which we chose the PAW files, r²SCAN's shifts differed on average from those of all-electron PySCF, whose whole core relaxes, by 0.07 eV for W (1%; 4 molecules; 0.03 eV in the final-state part alone), 0.09 eV for Cl (3%; 7 molecules; 0.03 eV in the final-state part alone) and 0.03 eV for O (2%; 8 molecules; 0.05 eV in the final-state part alone). No all-electron calculation has tested the frozen core of Ir. In tests on Al, Cu or Ru, a line moved by 0.02 eV on average and 0.07 at most with the holes twice as far apart, at the same coverage (6 holes, in PBEsol); by 0.01 eV on average and 0.02 at most with a finer k-mesh (6 holes, in PBEsol); by 0.04 eV on average and 0.14 at most with a cutoff of 600 eV and exact projectors (6 holes, in r²SCAN). At the top of a tall species the holes' distance moved one by 0.11 eV. No thicker slab of a metal was tested. No shift of a surface species from a free molecule was checked against measurements, and such a one also has the error of the face's vacuum level. The lines are for this coverage, and include the field of the species in the other cells. In three PBEsol tests outside metals, a quarter of the coverage moved a line by 0.14 to 0.37 eV, or 14 to 27% of the species' change to the vacuum level. A line also depends on its structure: bonds 0.02 Å shorter moved one molecule's Hf 4f by 0.22 eV.", "substrate": {"about": "Its own lines are of a hole in a supercell of 64 atoms of the bulk crystal, at the slab's calculated lattice. The scales' crystals have lattices of their own, so even a pure metal's line can differ a little from the one that sets its scale.", "binding_energy_eV": {"Ir 4f7/2": {"r²SCAN": 60.81, "RPBE": 60.81, "PBEsol": 60.81}}, "clean_face's_work_function_eV": {"r²SCAN": 5.56, "RPBE": 5.35, "PBEsol": 5.64}, "work_function_with_the_species_in_r²SCAN_eV": 5.33}, "lines": [{"line": "W 4f7/2", "atom": "W1", "which_is": "W in Cl3OW, bonded to O and 3 Cl, and to 2 Ir of the surface", "atoms_like_it_with_itself": 1, "bond_lengths_ang": {"O": [1.78], "Cl": [2.29, 2.37, 2.48], "surface Ir": [2.4, 3.03]}, "height_over_the_clean_face's_outermost_heavy_atom_ang": 2.2, "binding_energy_eV": {"r²SCAN": 33.01, "RPBE": 32.86, "PBEsol": 32.84}, "shifts": [{"from": "free WOCl4's W bonded to O and 4 Cl", "eV": {"r²SCAN": -4.32, "RPBE": -4.2, "PBEsol": -3.93}, "initial-state_part_in_r²SCAN_eV": -1.03, "final-state_part_in_r²SCAN_eV": -3.29}], "in_r²SCAN": {"bader_charge_without_and_with_the_hole_e": [2.04, 1.58], "species'_gain_of_bader_electrons_with_the_hole": 1.21, "correction_for_the_hole's_images_already_included_eV": 0.0}}, {"line": "Cl 2p3/2", "atom": "Cl2", "which_is": "Cl, bonded to 3 Ir of the surface", "atoms_like_it_with_itself": 1, "bond_lengths_ang": {"surface Ir": [2.48, 2.49, 2.51]}, "height_over_the_clean_face's_outermost_heavy_atom_ang": 1.9, "binding_energy_eV": {"r²SCAN": 198.71, "RPBE": 198.8, "PBEsol": 198.85}, "shifts": [{"from": "free WOCl4's Cl bonded to W", "eV": {"r²SCAN": -1.74, "RPBE": -1.75, "PBEsol": -1.52}, "initial-state_part_in_r²SCAN_eV": 1.3, "final-state_part_in_r²SCAN_eV": -3.04}], "in_r²SCAN": {"bader_charge_without_and_with_the_hole_e": [-0.35, 0.02], "species'_gain_of_bader_electrons_with_the_hole": 0.68, "correction_for_the_hole's_images_already_included_eV": 0.0}}, {"line": "O 1s", "atom": "O3", "which_is": "O in Cl3OW, bonded to W, and to Ir of the surface", "atoms_like_it_with_itself": 1, "bond_lengths_ang": {"W": [1.78], "surface Ir": [2.08]}, "height_over_the_clean_face's_outermost_heavy_atom_ang": 2.1, "binding_energy_eV": {"r²SCAN": 530.27, "RPBE": 530.33, "PBEsol": 530.5}, "shifts": [{"from": "free WOCl4's O bonded to W", "eV": {"r²SCAN": -3.02, "RPBE": -2.98, "PBEsol": -2.73}, "initial-state_part_in_r²SCAN_eV": -0.27, "final-state_part_in_r²SCAN_eV": -2.75}], "in_r²SCAN": {"bader_charge_without_and_with_the_hole_e": [-0.85, -0.63], "species'_gain_of_bader_electrons_with_the_hole": 0.88, "correction_for_the_hole's_images_already_included_eV": 0.0}}, {"line": "Cl 2p3/2", "atom": "Cl4", "which_is": "Cl in Cl3OW, bonded to W, and to Ir of the surface", "atoms_like_it_with_itself": 1, "bond_lengths_ang": {"W": [2.48], "surface Ir": [2.43]}, "height_over_the_clean_face's_outermost_heavy_atom_ang": 2.5, "binding_energy_eV": {"r²SCAN": 198.43, "RPBE": 198.51, "PBEsol": 198.54}, "shifts": [{"from": "free WOCl4's Cl bonded to W", "eV": {"r²SCAN": -2.01, "RPBE": -2.04, "PBEsol": -1.83}, "initial-state_part_in_r²SCAN_eV": 0.5, "final-state_part_in_r²SCAN_eV": -2.51}], "in_r²SCAN": {"bader_charge_without_and_with_the_hole_e": [-0.46, 0.01], "species'_gain_of_bader_electrons_with_the_hole": 0.69, "correction_for_the_hole's_images_already_included_eV": -0.01}}, {"line": "Cl 2p3/2", "atom": "Cl5", "which_is": "Cl in Cl3OW, bonded to W, and to Ir of the surface", "atoms_like_it_with_itself": 1, "bond_lengths_ang": {"W": [2.37], "surface Ir": [2.45]}, "height_over_the_clean_face's_outermost_heavy_atom_ang": 2.5, "binding_energy_eV": {"r²SCAN": 198.85, "RPBE": 198.9, "PBEsol": 198.93}, "shifts": [{"from": "free WOCl4's Cl bonded to W", "eV": {"r²SCAN": -1.59, "RPBE": -1.65, "PBEsol": -1.45}, "initial-state_part_in_r²SCAN_eV": 0.99, "final-state_part_in_r²SCAN_eV": -2.58}], "in_r²SCAN": {"bader_charge_without_and_with_the_hole_e": [-0.44, 0.0], "species'_gain_of_bader_electrons_with_the_hole": 0.72, "correction_for_the_hole's_images_already_included_eV": -0.01}}, {"line": "Cl 2p3/2", "atom": "Cl6", "which_is": "Cl in Cl3OW, bonded to W", "atoms_like_it_with_itself": 1, "bond_lengths_ang": {"W": [2.29]}, "height_over_the_clean_face's_outermost_heavy_atom_ang": 4.0, "doubt": "The hole draws much of an electron from the slab, although it lies over 4 Å above the surface. That state may be weak in a spectrum, whose main line would then lie higher.", "binding_energy_eV": {"r²SCAN": 198.42, "RPBE": 198.48, "PBEsol": 198.48}, "shifts": [{"from": "free WOCl4's Cl bonded to W", "eV": {"r²SCAN": -2.03, "RPBE": -2.07, "PBEsol": -1.9}, "initial-state_part_in_r²SCAN_eV": -0.05, "final-state_part_in_r²SCAN_eV": -1.98}], "in_r²SCAN": {"bader_charge_without_and_with_the_hole_e": [-0.51, 0.04], "species'_gain_of_bader_electrons_with_the_hole": 0.82, "correction_for_the_hole's_images_already_included_eV": -0.08}}, {"line": "Ir 4f7/2", "atom": "Ir7", "which_is": "surface Ir bonded to 9 Ir, and to Cl and W of the species", "atoms_like_it_with_itself": 1, "bond_lengths_ang": {"Ir": "2.68 to 2.79", "species Cl": [2.45], "species W": [3.03]}, "height_over_the_clean_face's_outermost_heavy_atom_ang": 0.1, "binding_energy_eV": {"r²SCAN": 60.52, "RPBE": 60.52, "PBEsol": 60.54}, "shifts": [{"from": "the substrate's own line", "eV": {"r²SCAN": -0.29, "RPBE": -0.29, "PBEsol": -0.27}, "initial-state_part_in_r²SCAN_eV": -0.29, "final-state_part_in_r²SCAN_eV": 0.0}], "in_r²SCAN": {"bader_charge_without_and_with_the_hole_e": [0.02, -0.13], "correction_for_the_hole's_images_already_included_eV": 0.0}}, {"line": "Ir 4f7/2", "atom": "Ir8", "which_is": "surface Ir bonded to 9 Ir, and to Cl of the species", "atoms_like_it_with_itself": 4, "bond_lengths_ang": {"Ir": "2.64 to 2.78", "species Cl": [2.51]}, "height_over_the_clean_face's_outermost_heavy_atom_ang": 0.0, "binding_energy_eV": {"r²SCAN": 60.47, "RPBE": 60.48, "PBEsol": 60.5}, "shifts": [{"from": "the substrate's own line", "eV": {"r²SCAN": -0.33, "RPBE": -0.33, "PBEsol": -0.31}, "initial-state_part_in_r²SCAN_eV": -0.33, "final-state_part_in_r²SCAN_eV": 0.0}], "in_r²SCAN": {"bader_charge_without_and_with_the_hole_e": [0.05, -0.11], "range_of_the_like_atoms'_initial-state_shifts_from_this_one_eV": [-0.02, 0.07], "correction_for_the_hole's_images_already_included_eV": 0.0}}, {"line": "Ir 4f7/2", "atom": "Ir9", "which_is": "surface Ir bonded to 9 Ir, and to W of the species", "atoms_like_it_with_itself": 1, "bond_lengths_ang": {"Ir": "2.62 to 2.86", "species W": [2.4]}, "height_over_the_clean_face's_outermost_heavy_atom_ang": 0.1, "binding_energy_eV": {"r²SCAN": 60.71, "RPBE": 60.68, "PBEsol": 60.67}, "shifts": [{"from": "the substrate's own line", "eV": {"r²SCAN": -0.1, "RPBE": -0.13, "PBEsol": -0.14}, "initial-state_part_in_r²SCAN_eV": -0.27, "final-state_part_in_r²SCAN_eV": 0.17}], "in_r²SCAN": {"bader_charge_without_and_with_the_hole_e": [-0.29, -0.43], "correction_for_the_hole's_images_already_included_eV": 0.0}}, {"line": "Ir 4f7/2", "atom": "Ir10", "which_is": "surface Ir bonded to 9 Ir, and to O of the species", "atoms_like_it_with_itself": 1, "bond_lengths_ang": {"Ir": "2.63 to 2.86", "species O": [2.08]}, "height_over_the_clean_face's_outermost_heavy_atom_ang": 0.0, "binding_energy_eV": {"r²SCAN": 60.72, "RPBE": 60.72, "PBEsol": 60.72}, "shifts": [{"from": "the substrate's own line", "eV": {"r²SCAN": -0.09, "RPBE": -0.09, "PBEsol": -0.09}, "initial-state_part_in_r²SCAN_eV": -0.12, "final-state_part_in_r²SCAN_eV": 0.03}], "in_r²SCAN": {"bader_charge_without_and_with_the_hole_e": [0.12, -0.04], "correction_for_the_hole's_images_already_included_eV": 0.0}}], "agreement_of_the_functionals": {"shifts_whose_sign_they_agree_on": 8, "shifts_whose_sign_they_disagree_on": 0, "other_shifts_within_0.1_eV_of_zero_in_one_or_more": 2, "their_mean_span": "0.16 eV, or 10% of the shifts' mean size"}, "clean_face's_top_atoms'_binding_energies_in_r²SCAN_eV": ["Ir bonded to 9 Ir, 0.0 Å deep: 60.34", "Ir bonded to 12 Ir, 2.2 Å deep: 60.96"], "structure": {"about": "In Å, with z along the outward normal. The atoms with lines are numbered, and the rest of the species and the slab's nearest atoms follow.", "cell_ang": [[10.844, 0.0, 0.0], [-5.422, 9.391, 0.0], [0.0, 0.0, 21.0]], "atoms": ["W1 0.00 0.00 0.00", "Cl2 -5.09 -1.01 -0.31", "O3 1.77 -0.17 -0.09", "Cl4 0.05 -2.47 0.24", "Cl5 0.13 2.34 0.33", "Cl6 -1.42 -0.10 1.79", "Ir7 0.35 2.15 -2.11", "Ir8 -5.08 -2.64 -2.21", "Ir9 -1.08 -0.24 -2.13", "Ir10 1.78 -0.25 -2.17", "Ir 0.34 -2.63 -2.17", "Ir -6.44 -0.21 -2.22", "Ir -3.70 -0.22 -2.22", "Ir -5.08 -4.13 -4.38", "Ir 3.06 0.53 -4.37", "Ir -6.45 -4.92 -2.24", "Ir -3.71 -4.94 -2.24", "Ir 1.68 -1.80 -4.37", "Ir 3.06 -2.63 -2.25", "Ir -2.37 -2.61 -2.25", "Ir -3.72 -1.80 -4.41", "Ir -2.38 0.53 -4.39", "Ir -6.44 -1.80 -4.41", "Ir -2.41 2.13 -2.25", "Ir 3.08 2.14 -2.24", "Ir 0.34 0.55 -4.37", "Ir 1.68 2.88 -4.39", "Ir -1.01 -1.79 -4.40", "Ir -1.01 2.88 -4.40"]}, "run_times": ["the ground state of a slab in VASP, in PBEsol and then RPBE and then r²SCAN (70 atoms): 2,649 s on 16 vCPUs (AMD EPYC).", "a core hole of a slab in VASP, in PBEsol and then RPBE and then r²SCAN, 10 runs (70 atoms): 1,741 to 2,790 s each on 16 vCPUs (AMD EPYC, Intel Xeon)."]}